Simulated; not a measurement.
{"formula": "Pd2Au3In", "space_group": "Fddd", "property": "relaxed structure and formation energy", "method": {"name": "r²SCAN", "program": "dft", "known_error": "On alloys and other crystals with few anions or none in our tests, it missed measured formation enthalpies by 0.05 eV per atom and volumes by 1.5% on average. Its competing phases and elements may have used any of our builds. Put on one zero, their energies agreed within 0.13 meV per atom in nine of ten, but about one magnetic run in fifty ended in another state."}, "notes": ["A learned potential took the relaxation's first steps, and DFT finished it. No distortion of lower symmetry was looked for, except any that an order of spins or orbitals brings, so the crystal may be unstable against one.", "The values with spin–orbit coupling rest on a further run, with no atom moved. All the others leave it out.", "The hull is built from a list of measured and predicted phases of these elements, in the same method. Most of those were relaxed by a learned potential and then loosely by DFT, which in a few left the potential's cell as it was.", "In our tests the cohesive energies of 22 transition metals missed by 0.4 eV per atom on average, and a compound carries its elements' errors in proportion.", "The states at the Fermi level are averaged over about 0.1 eV.", "A label such as Au1 counts that element's sites, in the structure's order.", "The formation energy is relative to fcc Pd (ferromagnetic in r²SCAN, unlike the real metal; the moments lower that metal by about 10 meV per Pd atom), fcc Au and tetragonal In.", "Our list of phases has no other structure of this formula, so none was compared."], "structure": {"origin_choice": 2, "cell": {"a": 5.819, "b": 8.067, "c": 17.35}, "sites": [["Pd", "16g", 0.125, 0.125, 0.4571], ["Au", "8a", 0.125, 0.125, 0.125], ["Au", "16g", 0.125, 0.125, 0.2907], ["In", "8b", 0.125, 0.125, 0.625]], "relaxed_in": "r²SCAN", "before_relaxation": {"source": "a calculated one from the Alexandria database", "space_group": "Fddd", "origin_choice": 2, "cell": {"a": 5.864, "b": 8.271, "c": 17.306}, "sites": [["Pd", "16g", 0.125, 0.125, 0.4573], ["Au", "8a", 0.125, 0.125, 0.125], ["Au", "16g", 0.125, 0.125, 0.2905], ["In", "8b", 0.125, 0.125, 0.625]]}}, "values": {"formation_energy_eV_per_atom": -0.274, "energy_above_hull_meV_per_atom": 44, "cohesive_energy_eV_per_atom": 3.75, "band_gap_eV": 0.0, "states_at_fermi_level_per_eV_per_atom": 0.3, "unenhanced_sommerfeld_coefficient_mJ_per_K2_per_mol_of_atoms": 0.72, "density_g_per_cm3": 14.98, "volume_Å3_per_atom": 16.97, "magnetic_order": "none", "formation_energy_with_spin_orbit_eV_per_atom": -0.278, "band_gap_with_spin_orbit_eV": 0.0, "states_at_fermi_level_with_spin_orbit_per_eV_per_atom": 0.31, "dimensions_of_bonding": 3, "is_polar": false, "nearest_neighbours_Å": {"Au–Au": 2.86, "Pd–Au": 2.87, "Pd–In": 2.87}, "neighbours": {"Pd": "3 In (2 at 2.87 and 1 at 2.91 Å), 7 Au at 2.87 to 2.91 Å and 2 Pd at 2.90 Å [cuboctahedron]", "Au1": "4 Pd at 2.87 Å, 6 Au (2 at 2.87 and 4 at 2.89 Å) and 2 In at 2.91 Å [cuboctahedron]", "Au2": "5 Au (2 at 2.86, 1 at 2.87 and 2 at 2.89 Å), 5 Pd (2 at 2.88, 1 at 2.89 and 2 at 2.91 Å) and 2 In at 2.89 Å [cuboctahedron]", "In": "6 Pd (4 at 2.87 and 2 at 2.91 Å) and 6 Au (4 at 2.89 and 2 at 2.91 Å) [cuboctahedron]"}, "lowest_mixture_of_other_formulas": [{"formula": "Pd2AuIn", "space_group": "P4/mmm", "share_of_atoms": 0.667, "formation_energy_eV_per_atom": -0.478, "structure_is_from": "OQMD"}, {"formula": "Au", "share_of_atoms": 0.333}], "energy_above_that_mixture_meV_per_atom": 44}, "notes_on_the_results": {"notes": ["No lower state came from starting with parallel spins."]}, "run_times": {"relaxation_and_ground_state": ["The learned potential PET-MAD, first guess at the structure, which DFT may not use (12 atoms): 11 s on 4 vCPUs (AMD EPYC).", "r²SCAN single point, 5 runs (12 atoms): from 17 s (144 k-points, light settings) to 52 s (432 k-points) on 4 vCPUs (Intel Xeon), summing to 2.6 min.", "r²SCAN relaxation, 2 runs (12 atoms): 8 s (189 k-points, 6 steps) and 30 s (432 k-points, 5 steps) on 16 vCPUs.", "r²SCAN single point with band energies (12 atoms, 256 k-points, bands at 188 k-points): 37 s on 16 vCPUs (Intel Xeon).", "r²SCAN single point with density of states (12 atoms, 96 k-points, 768-point k-mesh for the density of states): 15 s on 16 vCPUs (Intel Xeon).", "r²SCAN+SOC single point with density of states (12 atoms, 96 k-points, 768-point k-mesh for the density of states): 35 s on 16 vCPUs (AMD EPYC).", "Together these used 44 vCPU-minutes."]}}